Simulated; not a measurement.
{"formula": "MoRu3", "space_group": "Pmmn", "property": "plasma frequency and Fermi velocity", "method": {"name": "r²SCAN", "program": "The DFT code and BoltzTraP2 26.3.1", "known_error": "In our tests on 28 metals, its plasma frequencies missed the measured ones by 13% in the median and were mostly too high, most of all in the magnets Fe and FeSn, at 1.7 and 2.6 times the measured."}, "notes": ["BoltzTraP2 interpolated the bands from 5260 irreducible k-points. The sums over the Fermi surface are at 300 K, without spin–orbit coupling. The plasma frequency is Drude's, unscreened. All electrons are taken to have one mean free path λ, which isn't calculated. Correlations that make electrons heavier are left out."], "caution": "The crystal's structure or ground state is in some doubt; see the notes after the results.", "values": {"plasma_frequency_eV": 4.12, "rms_fermi_velocity_1e5_m_per_s": 3.31, "resistivity_times_mean_free_path_1e-16_ohm_m2": 10.5, "lowest_plasma_frequency_eV": 3.75, "highest_plasma_frequency_eV": 4.37, "resistivity_times_mean_free_path_along_best_axis_1e-16_ohm_m2": 9.64, "resistivity_times_mean_free_path_along_worst_axis_1e-16_ohm_m2": 11.9}, "structure": {"origin_choice": 2, "cell": {"a": 5.44, "b": 13.132, "c": 4.712}, "sites": [["Mo", "2a", 0.25, 0.25, 0.0049], ["Mo", "4e", 0.25, 0.5893, 0.6614], ["Ru", "2b", 0.25, 0.75, 0.0059], ["Ru", "4e", 0.25, 0.0838, 0.3381], ["Ru", "4f", 0.0019, 0.25, 0.4998], ["Ru", "8g", 0.003, 0.0851, 0.8353]], "relaxed_in": "r²SCAN", "starting_structure": "a calculated one from the Alexandria database"}, "ground_state": {"method": "r²SCAN", "program": "dft", "energy_above_hull_meV_per_atom": 61, "magnetic_order": "none"}, "notes_on_the_results": {"notes": ["The plasma frequency is 4.37 eV along a, 4.23 along c and 3.75 along b, with a root mean square of 4.12. On their own k-mesh, these sums have 0.84 states per eV and atom at the Fermi level.", "The resistivity times λ is 9.64 × 10⁻¹⁶ Ω m² along a, 10.2 along c and 11.9 along b, with a harmonic mean of 10.5.", "The remaining notes are on the crystal's structure and ground state.", "The crystal lies 61 meV per atom above another structure of this formula, one from the Materials Project in space group P6_3/mmc."]}, "run_times": {"this_property": ["r²SCAN single point with band energies, 25 runs (24 atoms, 189 k-points): from 33 s (bands at 120 k-points) to 2.2 min (bands at 320 k-points) on 16 vCPUs, summing to 26 min.", "BoltzTraP2, band interpolation and Boltzmann transport, 5 runs (24 atoms): from 3 s (20 bands, 120 irreducible k-points) to 35 s (20 bands, 1,920 irreducible k-points) on 4 vCPUs (AMD EPYC), summing to 57 s.", "BoltzTraP2, band interpolation and Boltzmann transport (24 atoms, 20 bands, 5,260 irreducible k-points): 2.1 min on 32 vCPUs (AMD EPYC).", "Together these used 8.0 vCPU-hours."]}}